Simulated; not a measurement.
{"formula": "MgHfIrAl", "space_group": "F-43m", "property": "second-order optical susceptibility", "method": {"name": "r²SCAN perturbation theory to third order, for the electrons at low frequency with the ions held", "program": "The DFT code, with our own scripts for the figures over directions", "known_error": "In our tests on CdTe, ZnGeP₂, GaAs and ZnO, whose gaps in r²SCAN are under 1.5 eV, the largest entries were 1.2, 1.2, 1.35 and 3.2 times those measured with infrared light (ZnO's by Zu et al., arXiv:2304.14532), and a smaller entry was far rougher."}, "notes": ["The response has local fields but no excitons, and keeps r²SCAN's own gap, which is about 1.4 eV on its k-mesh, though a mesh can miss the band edges.", "d is half of χ⁽²⁾, in Voigt's notation with x, y and z along a, b and c. Symmetry, and Kleinman's at low frequency, gives the entries that aren't listed, and all change sign in the inverted crystal.", "A powder's d is Kurtz and Perry's root mean square over orientations, which ignores phase matching. The largest d is a size, without its sign.", "A direction in square brackets is a lattice vector's.", "The values leave out spin–orbit coupling.", "The remaining notes are on the crystal's structure and ground state.", "In an intermetallic compound, boride, carbide or silicide of a transition metal, the gap in r²SCAN can be too wide as well as too narrow."], "values": {"powder_d_pm_per_V": 14.3, "largest_d_with_pump_and_harmonic_polarised_alike_pm_per_V": 19.6, "light_polarised_for_that_d": "along [111]", "d_pm_per_V": {"d14": -16.9}, "refractive_index": 4.051, "miller_ratio_pm_per_V": 0.004}, "structure": {"cell": {"a": 6.387}, "sites": [["Mg", "4a", 0, 0, 0], ["Hf", "4c", 0.25, 0.25, 0.25], ["Ir", "4b", 0.5, 0.5, 0.5], ["Al", "4d", 0.75, 0.75, 0.75]], "relaxed_in": "r²SCAN", "starting_structure": "a calculated one from the Open Quantum Materials Database"}, "ground_state": {"method": "r²SCAN", "program": "dft", "energy_above_hull_meV_per_atom": 56, "magnetic_order": "none"}, "notes_on_the_results": {"notes": ["Miller's ratio is the powder's d over the cube of the mean linear susceptibility. The run bounds its own numerical error at 0.01 pm/V in an entry of d."]}, "run_times": {"this_property": ["r²SCAN DFPT Raman tensors and χ⁽²⁾ with their ground state (4 atoms, 5×5×5 k-mesh, 8×8×8 k-mesh for the density and further k-points of its own for the field's response): 34 s on 16 vCPUs (Intel Xeon)."]}}